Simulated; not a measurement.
{"formula": "Bi4O3(BO3)2", "space_group": "P2_1/c", "property": "relaxed structure and ground state", "method": {"name": "RPBE", "program": "dft", "in_general": "The crystal is relaxed with density functional theory in a plane-wave PAW code, using RPBE, a GGA functional, with spin. DFT starts from a learned potential's guess (PET-MAD or PET-OMat) where that lies near the starting structure, and from the starting structure too where the guess goes far. A few collinear magnetic orders are tried wherever a moment survives, and the relaxation keeps the starting symmetry unless such an order lowers it. All this is at 0 K, for perfectly ordered crystals, without zero-point energy, spin–orbit coupling, a Hubbard U or long-range dispersion forces.", "caveats": ["Spin–orbit coupling, which is left out, may narrow this gap. In our tests on 266 insulators with bismuth, pooled over methods from PBE and r²SCAN to hybrids and G₀W₀, it took 0.45 eV off the gap in the median, and up to 1.7."]}, "values": {"volume_Å3_per_atom": 15.53, "density_g_per_cm3": 7.14, "formation_energy_eV_per_atom": -1.505, "band_gap_eV": 3.13, "least_direct_gap_eV": 3.13, "magnetic_order": "none"}, "structure": {"cell": {"a": 11.561, "b": 6.937, "c": 11.616, "beta": 90.28}, "sites": [["Bi", "4e", 0.0245, 0.0783, 0.1497], ["Bi", "4e", 0.1501, 0.5896, 0.0188], ["Bi", "4e", 0.3021, 0.0628, 0.9666], ["Bi", "4e", 0.5042, 0.0096, 0.3531], ["B", "4e", 0.2583, 0.2549, 0.7603], ["B", "4e", 0.2656, 0.71, 0.2371], ["O", "4e", -0.0119, 0.6267, 0.9134], ["O", "4e", 0.114, 0.576, 0.4994], ["O", "4e", 0.1482, 0.6879, 0.2076], ["O", "4e", 0.1865, 0.2456, 0.8578], ["O", "4e", 0.2181, 0.1741, 0.1569], ["O", "4e", 0.3021, 0.7695, 0.8497], ["O", "4e", 0.3434, 0.7918, 0.6434], ["O", "4e", 0.3701, 0.1853, 0.7771], ["O", "4e", 0.4268, 0.1594, 0.5057]], "relaxed_in": "RPBE", "starting_structure": "a measured one from the Crystallography Open Database", "before_relaxation": {"space_group": "P2_1/c", "cell": {"a": 11.107, "b": 6.627, "c": 11.044, "beta": 91.04}, "sites": [["Bi", "4e", 0.0022, 0.0768, 0.1592], ["Bi", "4e", 0.157, 0.5622, 0.0187], ["Bi", "4e", 0.3053, 0.0476, 0.9915], ["Bi", "4e", 0.492, 0.0177, 0.3469], ["B", "4e", 0.2514, 0.2352, 0.7668], ["B", "4e", 0.2712, 0.742, 0.2476], ["O", "4e", 0.0024, 0.6053, 0.8942], ["O", "4e", 0.1194, 0.6055, 0.502], ["O", "4e", 0.16, 0.6795, 0.2197], ["O", "4e", 0.1788, 0.2291, 0.8674], ["O", "4e", 0.2108, 0.1861, 0.1593], ["O", "4e", 0.3112, 0.7092, 0.8597], ["O", "4e", 0.353, 0.7461, 0.6465], ["O", "4e", 0.3642, 0.1565, 0.7818], ["O", "4e", 0.4203, 0.1528, 0.5125]]}}, "measured": ["Measured at an unlisted temperature: a = 11.107 Å, b = 6.627 Å, c = 11.044 Å and β = 91.04° (Hyman and Perloff, Acta Crystallographica B, 1972; COD 2105402). The relaxed volume is 14.6% larger. In the measured cell, the relaxed fractional coordinates put the farthest atom 0.43 Å from its measured place."], "notes_on_the_results": {"notes": ["Relaxed Bi₄O₃(BO₃)₂: space group P2_1/c, 60 atoms in the primitive cell, 15.53 Å³ per atom, 7.14 g/cm³", "Neighbours: Bi1 has 5 O (4 at 2.18 to 2.35 and 1 at 2.71 Å) [1 more O at 3.13 Å]. Bi2 has 6 O (4 at 2.25 to 2.37 and 2 at 2.78 to 2.92 Å) [1 more O at 3.06 Å]. Bi3 has 6 O at 2.23 to 2.54 Å. Bi4 has 6 O at 2.17 to 3.04 Å [2 more O at 3.60 to 3.70 Å]. B1 and B2 have 3 O at 1.38 to 1.41 Å. O1 has 3 Bi (1 at 2.18, 1 at 2.25 and 1 at 2.33 Å). O2 has 4 Bi at 2.30 to 2.41 Å. O3 and O7 have 1 B at 1.41 Å and 2 Bi (1 at 2.24 to 2.30 and 1 at 2.71 to 2.78 Å). O4 has 1 B at 1.41 Å and 1 Bi at 2.23 Å (B–O–Bi 97°). O5 has 1 B at 1.38 Å and 2 Bi at 2.34 and 2.54 Å. O6 has 1 B at 1.38 Å and 3 Bi (1 at 2.45, 1 at 2.92 and 1 at 3.04 Å). O8 has 1 B at 1.39 Å and 3 Bi (1 at 2.49, 1 at 2.50 and 1 at 2.77 Å). O9 has 3 Bi (1 at 2.17, 1 at 2.24 and 1 at 2.45 Å). The shortest Bi–B distance is 2.79 Å and Bi–Bi 3.42 Å.", "DFT ends in this structure from a learned potential's guess, which lay near the starting structure.", "Formation energy: −1.505 eV per atom, from rhombohedral Bi (space group R-3m), α-rhombohedral B (space group R-3m) and O₂ molecules.", "Magnetism: no moments survive from a start with parallel spins.", "Band gap (RPBE): 3.13 eV, direct, at Γ. Spin–orbit coupling, which is left out, may narrow this gap. In our tests on 266 insulators with bismuth, pooled over methods from PBE and r²SCAN to hybrids and G₀W₀, it took 0.45 eV off the gap in the median, and up to 1.7."]}, "run_times": {"this_calculation": ["The learned potential PET-MAD, first guess at the structure, which DFT may not use (60 atoms): 16 s on 4 vCPUs (AMD EPYC).", "RPBE single point, 2 runs (60 atoms): 21 s (12 k-points, spin-polarised) and 25 s (48 k-points) on 16 vCPUs (Intel Xeon).", "RPBE relaxation (60 atoms, 12 k-points, 15 steps): 45 s on 16 vCPUs (Intel Xeon).", "RPBE single point with band energies, 2 runs (60 atoms, 12 k-points): 28 s (bands at 5 k-points) and 44 s (bands at 56 k-points) on 16 vCPUs.", "Together these used 45 vCPU-minutes."]}}